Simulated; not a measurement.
{"formula": "Mo2Co3Ir3", "space_group": "Pm", "property": "altermagnetism and spin splitting", "method": {"name": "r²SCAN", "program": "dft", "known_error": "Its classing of a given order agreed with a second analysis for all 137 antiferromagnets in our tests, so it is as sure as the calculated order and structure."}, "notes": ["The values leave out spin–orbit coupling.", "The remaining notes are on the crystal's structure and ground state.", "r²SCAN puts the magnetic metals Cr, Fe and Co too low in energy beside many of their compounds, so one that has been made can seem unstable, most of all where that element is among its competing phases.", "r²SCAN can give a metal moments that are too large, or that the real one lacks, and can choose the wrong order."], "structure": {"cell": {"a": 5.317, "b": 4.269, "c": 5.334, "beta": 119.45}, "sites": [["Mo", "1a", 0, 0, 0], ["Mo", "1b", 0.3208, 0.5, 0.6617], ["Co", "1a", 0.4804, 0, 0.9888], ["Co", "1a", 0.9883, 0, 0.4945], ["Co", "1b", 0.3277, 0.5, 0.1524], ["Ir", "1a", 0.483, 0, 0.4821], ["Ir", "1b", 0.8195, 0.5, 0.16], ["Ir", "1b", 0.8372, 0.5, 0.66]], "relaxed_in": "r²SCAN", "starting_structure": "a calculated one from the Open Quantum Materials Database"}, "values": {"is_altermagnet": false, "largest_spin_moment_within_a_sphere_μB": 1.57}, "ground_state": {"method": "r²SCAN", "program": "dft", "energy_above_hull_meV_per_atom": 70, "magnetic_order": "antiferromagnetic"}, "notes_on_the_results": {"notes": ["In the calculated order, spins are parallel out to 3.73 Å, and opposed in all of the Co2–Co3 pairs at 3.79 Å and in none of the Co1–Co1 pairs at 4.27 Å. An element's sites are numbered as they come in the structure. The real crystal's pattern can be another.", "It isn't an altermagnet, since a translation takes one spin's atoms to the other's, which makes the two spins' bands the same at every k-point. None of the orders that were searched is one."]}}